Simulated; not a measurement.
{"formula": "RbNa2Ge17", "space_group": "Fd-3m", "property": "Bader charges", "method": {"name": "r²SCAN, with Bader's analysis of the density", "program": "our DFT code", "known_error": "In our tests on over 100 crystals, our DFT code's and VASP's mean charges of an element differed by 0.01 e in the median, and by about 0.3 e at most, in perchlorates, where our DFT code's match a calculation with all the electrons."}, "notes": ["Sites are numbered by element in the order of the structure's list, and are given only where an element's atoms differ by 0.05 e or more.", "A Bader charge is not an oxidation state: in a salt it's usually smaller, and in an alloy it also counts how the atoms share the space.", "Our own script averages the atoms' charges, and gives any maximum of the density on a bond between two like atoms of a non-metal or metalloid to those atoms.", "Electrons between the atoms, as in an electride, count as an atom's unless the density has a maximum there."], "structure": {"origin_choice": 2, "cell": {"a": 15.536}, "sites": [["Rb", "8a", 0.125, 0.125, 0.125], ["Na", "16d", 0.5, 0.5, 0.5], ["Ge", "8b", 0.375, 0.375, 0.375], ["Ge", "32e", 0.2825, 0.2825, 0.2825], ["Ge", "96g", 0.0676, 0.0676, 0.8703]], "relaxed_in": "r²SCAN", "starting_structure": "a measured one from the Crystallography Open Database"}, "values": {"mean_charges_e": {"Rb": 0.81, "Na": 0.83, "Ge": -0.15}, "charges_of_unlike_sites_e": {"Ge1": -0.24, "Ge2": -0.17, "Ge3": -0.13}, "mean_basin_volumes_Å3": {"Rb": 32.3, "Na": 10.6, "Ge": 24.4}}, "ground_state": {"method": "r²SCAN", "program": "our DFT code", "energy_above_hull_meV_per_atom": 11, "magnetic_order": "none"}, "notes_on_the_results": {"notes": ["The remaining notes are on the crystal's structure and ground state.", "The ground state's Fermi level lies about 1.3 eV above a gap of about 0.4 eV, with 6 electrons between them for every 40 atoms."]}, "run_times": {"this_property": ["Our DFT code, r²SCAN single point with Bader charges (40 atoms, 5×5×5 k-mesh): 37 s on 16 vCPUs (Intel Xeon)."]}}